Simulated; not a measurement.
{"formula": "Ba4Ir3NbO12", "space_group": "R-3m", "property": "Mössbauer parameters", "of": {"nucleus": "193Ir"}, "method": {"name": "r²SCAN", "program": "dft", "known_error": "These runs use's own PAW data, which differ from the ground state's."}, "notes": ["Spin–orbit coupling is left out, which can move the gradients at and beside Ir. In our tests it moved some heavy elements' by next to nothing, and Bi's in Bi₂Se₃ by over half."], "caution": "The crystal's structure or ground state is in some doubt; see the notes after the results.", "values": {"sites": {"Ir1": {"isomer_shift_mm_per_s": -0.88, "quadrupole_splitting_mm_per_s": 6.12, "Vzz_1e21_V_per_m2": 39.7, "asymmetry": 0, "Vzz_axis": "along c"}, "Ir2": {"isomer_shift_mm_per_s": -1.4, "quadrupole_splitting_mm_per_s": 3.9, "Vzz_1e21_V_per_m2": 25.3, "asymmetry": 0, "Vzz_axis": "along c"}}, "mean_isomer_shift_mm_per_s": -1.23}, "structure": {"cell": {"a": 5.784, "c": 28.605}, "sites": [["Ba", "6c", 0, 0, 0.2143], ["Ba", "6c", 0, 0, 0.3707], ["Ir", "3a", 0, 0, 0], ["Ir", "6c", 0, 0, 0.0877], ["Nb", "3b", 0, 0, 0.5], ["O", "18h", 0.1599, 0.8401, 0.9563], ["O", "18h", 0.1637, 0.8363, 0.5394]], "relaxed_in": "r²SCAN", "starting_structure": "a guess, made by putting other elements into another crystal's structure, and relaxing or resizing it with learned potentials"}, "ground_state": {"method": "r²SCAN", "program": "dft", "energy_above_hull_meV_per_atom": 0, "magnetic_order": "none"}, "notes_on_the_results": {"notes": ["The parameters are for atoms at rest. Velocities are for the γ ray of 73 keV. The splitting has the sign of eQVzz, for the ground level's tabulated quadrupole moment Q of +751 mb (Stone, IAEA, INDC(NDS)-0833, 2021). A site's number counts its element's sites in the structure's order.", "By Löwdin's projections in the DFT code, Ir1's d orbitals hold 7.11 electrons, and dxy + dx²−y² − (dxz + dyz)/2 − dz² is +0.58, with z along the axis of Vzz; Ir2's d orbitals hold 7.15 electrons, and dxy + dx²−y² − (dxz + dyz)/2 − dz² is +0.31, with z along the axis of Vzz. These counts move charge from anions to cations, so they compare only between sites with like neighbours, and to about 0.03 electron. A positive imbalance makes Vzz more positive, but uneven p orbitals, which aren't counted, often outweigh it.", "The isomer shift is against Ir metal, from the density at the nucleus by a straight line that is fitted to the measured shifts of 7 sites. So few sites make the known error itself unsure, and five of them are complex ions, which we calculated in salts of our own choice.", "The remaining notes are on the crystal's structure and ground state.", "In r²SCAN, a gap as narrow as this crystal's is often half the real one, or less."]}, "run_times": {"this_property": ["r²SCAN single point with electric field gradients (20 atoms, 196 k-points): 34 s on 4 vCPUs (Intel Xeon).", "r²SCAN single point (20 atoms, 196 k-points): 29 s on 4 vCPUs (AMD EPYC).", "Together these used 4.2 vCPU-minutes."]}}